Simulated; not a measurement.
{"formula": "CrNi2Pt3", "space_group": "Cmmm", "property": "orbital make-up of the electronic states", "method": {"name": "r²SCAN, with Löwdin's projections of the states", "program": "our DFT code", "known_error": "In our tests on 61 crystals, our DFT code and VASP agreed within 0.05 eV on a centre and 1 point on a share nine times in ten, but another choice of orbitals often changes a share by 10 to 60% of itself, and typically moves a centre by 0.1 eV, or by 0.3 for an early metal's d and 0.7 for a metal's p."}, "notes": ["Our DFT code projects the states on free atoms' orbitals, made orthogonal by Löwdin's method, and our own script averages over energy, so counts and shares are approximate.", "A shell's centre is the mean energy of the middle 80% of its filled states, over all its element's atoms, and its marks are the means around their 10% and 90% points. Its count includes its share of the bonds, so a formally empty shell has one too.", "Energies are from the Fermi level, and states are counted down to −12 eV, or −17 for Cr 3d. A shell may have gaps between its marks, so its centre is a mean and needn't be a level. Weight in a distant band can pull a mark far out, and the centre too.", "Densities of states are of both spins, and are converged to about 5%, except beside narrow peaks and in dips. Those at the Fermi level are averaged over about 0.1 eV, so beside a steep edge they take in its tail.", "The rest of the states lies in shells that aren't named, such as most elements' outer s, or in no orbital, as between the atoms. Most metals' empty p shells aren't projected on, so their neighbours' counts and shares take in part of that weight.", "These states are calculated without spin–orbit coupling, which would split Pt 5d.", "The remaining notes are on the crystal's structure and ground state.", "r²SCAN puts the magnetic metals Cr, Fe and Co too low in energy beside many of their compounds, so one that has been made can seem unstable, most of all where that element is among its competing phases.", "r²SCAN can give a metal moments that are too large, or that the real one lacks, and can choose the wrong order."], "values": {"filled_shells": {"Cr 3d": {"electrons_per_atom": 4.9, "centre_eV": -2.24, "lower_mark_eV": -5.3, "upper_mark_eV": -0.5}, "Ni 3d": {"electrons_per_atom": 8.7, "centre_eV": -1.97, "lower_mark_eV": -4.3, "upper_mark_eV": -0.6}, "Pt 5d": {"electrons_per_atom": 9.0, "centre_eV": -3.86, "lower_mark_eV": -6.0, "upper_mark_eV": -1.2}}, "states_at_the_fermi_level_per_eV_per_atom": 0.96, "mean_states_per_eV_per_atom_in_ranges_from_the_fermi_level": {"−1.5 to 0 eV": 1.46, "−0.3 to 0 eV": 0.93, "0 to 0.3 eV": 1.0, "0 to 1.5 eV": 0.62}, "shares_at_the_fermi_level_percent": {"Ni 3d": 50, "Pt 5d": 29, "Cr 3d": 12, "the rest": 9}, "states_at_the_fermi_level_per_eV_per_atom_of_its_element": {"Cr 3d": 0.72, "Ni 3d": 1.44, "Pt 5d": 0.56}}, "structure": {"cell": {"a": 3.844, "b": 11.532, "c": 7.3}, "sites": [["Cr", "4i", 0, 0.3349, 0], ["Ni", "2a", 0, 0, 0], ["Ni", "2d", 0, 0, 0.5], ["Ni", "4j", 0, 0.3304, 0.5], ["Pt", "4l", 0, 0.5, 0.2552], ["Pt", "8n", 0, 0.1661, 0.2521]], "relaxed_in": "r²SCAN", "starting_structure": "a calculated one from the Alexandria database"}, "ground_state": {"method": "r²SCAN", "program": "our DFT code", "energy_above_hull_meV_per_atom": 24, "magnetic_order": "ferrimagnetic"}, "notes_on_the_results": {"notes": ["Within 1.5 eV of the Fermi level the density of states, per eV and atom and averaged over about 0.1 eV, is highest (1.99) at −1.30 eV. Within 1.5 eV of the Fermi level it is lowest (0.32) at the upper end of that range."]}, "run_times": {"this_property": ["Our DFT code, r²SCAN single point with density of states (24 atoms, 10×10×10 k-mesh, 18×18×18 k-mesh for the density of states, spin-polarised): 21 min on 16 vCPUs (AMD EPYC)."]}}